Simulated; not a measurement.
{"formula": "MnFeO(BO3)", "space_group": "Pnma", "property": "band gap", "method": {"name": "HSE06, without phonons or spin–orbit coupling", "program": "dft", "known_error": "In our tests on 44 magnetic insulators of 3d metals, HSE06 missed the measured gap, mostly an edge of absorption, by 0.7 eV on average, and was usually too wide."}, "notes": ["The remaining notes are on the crystal's structure and ground state.", "r²SCAN+U can choose the wrong magnetic order, or give one to a crystal that really has none."], "structure": {"cell": {"a": 9.55, "b": 3.158, "c": 9.454}, "sites": [["Mn", "4c", 0.0977, 0.25, 0.1823], ["Fe", "4c", 0.116, 0.25, 0.564], ["B", "4c", 0.1733, 0.25, 0.8678], ["O", "4c", 0.0047, 0.25, 0.3842], ["O", "4c", 0.0325, 0.25, 0.8729], ["O", "4c", 0.2432, 0.25, 0.7387], ["O", "4c", 0.2495, 0.25, 0.994]], "relaxed_in": "r²SCAN+U (U = 1.7 eV on Mn and 2.5 eV on Fe)", "starting_structure": "a calculated one from the Materials Project"}, "values": {"band_gap_eV": 1.52, "gap_type": "direct", "valence_top_at": "Γ", "conduction_bottom_at": "Γ", "least_direct_gap_eV": 1.52, "sizes_of_the_largest_moments_within_atomic_spheres_μB": {"Mn": 4.15, "Fe": 4.03, "O": 0.33}}, "ground_state": {"method": "r²SCAN+U", "program": "dft", "energy_above_hull_meV_per_atom": 10, "band_gap_eV": 0.77, "magnetic_order": "ferrimagnetic"}, "notes_on_the_results": {"notes": ["Both edges belong to the spin of the positive moments."]}, "run_times": {"this_property": ["HSE06 single point with band energies (28 atoms, 32 k-points, bands at 1 k-point, spin-polarised): 71 s on 16 vCPUs (AMD EPYC)."]}}